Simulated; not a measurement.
{"formula": "C9H9NO2", "space_group": "P-1", "property": "orbital make-up of the electronic states", "method": {"name": "r²SCAN+rVV10, with Löwdin's projections of the states", "program": "our DFT code", "known_error": "In our tests on 61 crystals, our DFT code and VASP agreed within 0.05 eV on a centre and 1 point on a share nine times in ten, but another choice of orbitals often changes a share by 10 to 60% of itself, and typically moves a centre by 0.1 eV, or by 0.3 for an early metal's d and 0.7 for a metal's p."}, "notes": ["Our DFT code projects the states on free atoms' orbitals, made orthogonal by Löwdin's method, and our own script averages over energy, so counts and shares are approximate.", "A shell's centre is the mean energy of the middle 80% of its filled states, over all its element's atoms, and its marks are the means around their 10% and 90% points. Its count includes its share of the bonds, so a formally empty shell has one too.", "What a shell has below the lowest energy that is counted, as in the 2s bands of N, O and F, is left out, so its count can be short.", "Energies are from the valence-band top, and states are counted down to −12 eV. A shell may have gaps between its marks, so its centre is a mean and needn't be a level. Weight in a distant band can pull a mark far out, and the centre too.", "The shares of the highest filled and the lowest empty state are means over any states that are degenerate with them. Those within 0.3 eV can differ, since a flatter band nearby can outweigh that state.", "The rest of the states lies in shells that aren't named, such as most elements' outer s, or in no orbital, as between the atoms.", "The remaining notes are on the crystal's structure and ground state.", "In a crystal of molecules, the gap in r²SCAN+rVV10 was typically 35 to 45% narrower than by G₀W₀ in our tests."], "structure": {"cell": {"a": 7.076, "b": 7.617, "c": 8.283, "alpha": 104.44, "beta": 115.01, "gamma": 101.88}, "sites": [["C", "2i", 0.0157, 0.0113, 0.2498], ["C", "2i", 0.1402, 0.3458, 0.7226], ["C", "2i", 0.1529, 0.3311, 0.8914], ["C", "2i", 0.2271, 0.5268, 0.7197], ["C", "2i", 0.2526, 0.5008, 0.054], ["C", "2i", 0.29, 0.5271, 0.2512], ["C", "2i", 0.3279, 0.6966, 0.8818], ["C", "2i", 0.3375, 0.6784, 0.0477], ["C", "2i", 0.4308, 0.8287, 0.2406], ["H", "2i", 0.0693, 0.1249, 0.2046], ["H", "2i", 0.0614, 0.2175, 0.5926], ["H", "2i", 0.1135, 0.9687, 0.7156], ["H", "2i", 0.1582, 0.0122, 0.3746], ["H", "2i", 0.1337, 0.4759, 0.2513], ["H", "2i", 0.2133, 0.5333, 0.5859], ["H", "2i", 0.3959, 0.4489, 0.3155], ["H", "2i", 0.3977, 0.8351, 0.878], ["H", "2i", 0.431, 0.8129, 0.4868], ["O", "2i", 0.0741, 0.1654, 0.9115], ["O", "2i", 0.4795, 0.9941, 0.7066], ["N", "2i", 0.401, 0.7356, 0.3524]], "relaxed_in": "r²SCAN+rVV10", "starting_structure": "a measured one from the Crystallography Open Database"}, "values": {"filled_shells": {"C 2p": {"electrons_per_atom": 2.7, "centre_eV": -5.1, "lower_mark_eV": -9.0, "upper_mark_eV": -1.2}, "H 1s": {"electrons_per_atom": 0.6, "centre_eV": -5.68, "lower_mark_eV": -9.4, "upper_mark_eV": -2.7}, "O 2p": {"electrons_per_atom": 4.4, "centre_eV": -3.79, "lower_mark_eV": -7.6, "upper_mark_eV": -0.8}, "N 2p": {"electrons_per_atom": 3.6, "centre_eV": -4.99, "lower_mark_eV": -9.8, "upper_mark_eV": -1.0}}, "shares_within_0.3_eV_of_the_valence_band_top_percent": {"C 2p": 72, "O 2p": 22, "H 1s": 4, "N 2p": 1, "the rest": 1}, "shares_within_0.3_eV_of_the_conduction_band_bottom_percent": {"C 2p": 73, "O 2p": 10, "N 2p": 9, "H 1s": 4, "the rest": 5}, "shares_of_the_highest_filled_state_percent": {"C 2p": 75, "O 2p": 20, "H 1s": 3, "the rest": 1}, "shares_of_the_lowest_empty_state_percent": {"C 2p": 70, "O 2p": 10, "N 2p": 9, "H 1s": 4, "the rest": 6}}, "ground_state": {"method": "r²SCAN+rVV10", "program": "our DFT code", "energy_above_hull_meV_per_atom": 183, "magnetic_order": "none"}, "notes_on_the_results": {"notes": ["The remaining notes are on the crystal's structure and ground state.", "Its volume ends 5% smaller than in the measured structure from which it began. The calculation leaves out thermal and zero-point expansion."]}, "run_times": {"this_property": ["Our DFT code, r²SCAN+rVV10 single point with density of states (42 atoms, 80 k-points, 640-point k-mesh for the density of states): 1.9 min on 16 vCPUs (Intel Xeon)."]}}